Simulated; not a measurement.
{"formula": "Cd2Re2O7", "space_group": "Fd-3m", "property": "band gap", "units": {"band gap": "eV", "least direct gap": "eV"}, "notes": ["A calculated gap leaves out vibrations, spin–orbit coupling and excitons, unless its method names them. A gap of 0 means none, or one under 0.05 eV.", "The measured volume is a single paper's, mostly at room temperature, and other papers' can differ from it by 1 or 2%.", "The starting structure is a measured one from the Crystallography Open Database, with 22 atoms in the primitive cell.", "Each ground state has the lowest of a few collinear magnetic orders, which needn't be the real crystal's.", "A method without structure_from relaxed the crystal itself. Its time sums all of its runs on this crystal, with any search of magnetic orders. A method with structure_from starts from that ground state, whose runs its time leaves out, and so does one with relaxed_again_from, which then relaxes the crystal by its own method. Runs on elements and free atoms, which many crystals share, are mostly left out too. Machines differ, so like runs' times can differ severalfold. K-points are counted before symmetry."], "notes_on_several_methods": [{"methods": ["LDA", "RPBE", "BEEF-vdW", "vdW-DF2", "MS2", "r²SCAN", "r²SCAN+D3", "r²SCAN+D4", "r²SCAN+rVV10", "r²SCAN+rVV10, corrected for spin–orbit coupling", "r²SCAN, corrected for spin–orbit coupling"], "note": "The ground state's runs didn't search the filling of the open d or f shell, so a state of lower energy, perhaps with a gap, may have been missed."}], "calculated": {"the local density approximation": [{"method": "LDA", "program": "our DFT code", "values": {"band gap": 0.0}, "volume_above_measured_percent": -2.4, "magnetic_order": "ferromagnetic, undecided", "vCPU_hours": 0.36, "longest_run": "Our DFT code, LDA relaxation (22 atoms, 6×6×6 k-mesh, spin-polarised, 5 steps): 26 s on 16 vCPUs (Intel Xeon)"}], "GGAs": [{"method": "BLYP", "program": "our DFT code", "values": {"band gap": 0.0}, "volume_above_measured_percent": 7.5, "magnetic_order": "none", "vCPU_hours": 29, "longest_run": "Our DFT code, BLYP relaxation (44 atoms, 64 k-points, spin-polarised, 13 steps): 45 min on 16 vCPUs (Intel Xeon)"}, {"method": "PBE", "program": "our DFT code", "values": {"band gap": 0.0}, "volume_above_measured_percent": 4.1, "magnetic_order": "none", "vCPU_hours": 29, "longest_run": "Our DFT code, PBE relaxation (44 atoms, 72 k-points, spin-polarised, 14 steps): 47 min on 16 vCPUs (Intel Xeon)"}, {"method": "PBEsol", "program": "our DFT code", "values": {"band gap": 0.0}, "volume_above_measured_percent": 0.4, "magnetic_order": "none", "vCPU_hours": 2.4, "longest_run": "Our DFT code, PBEsol single point (44 atoms, 245 k-points): 6.7 min on 4 vCPUs (Intel Xeon)"}, {"method": "revPBE", "program": "our DFT code", "values": {"band gap": 0.0}, "volume_above_measured_percent": 6.0, "magnetic_order": "none", "vCPU_hours": 2.2, "longest_run": "Our DFT code, revPBE single point (44 atoms, 150 k-points, spin-polarised): 1.8 min on 16 vCPUs (AMD EPYC)"}, {"method": "RPBE", "program": "our DFT code", "values": {"band gap": 0.0}, "volume_above_measured_percent": 6.7, "magnetic_order": "antiferromagnetic, too faint to trust", "vCPU_hours": 3.7, "longest_run": "Our DFT code, RPBE single point with band energies (44 atoms, 150 k-points, bands at 32 k-points, spin-polarised): 2.0 min on 16 vCPUs (AMD EPYC)"}], "GGAs with dispersion forces": [{"method": "BEEF-vdW", "program": "VASP 6.6.1", "values": {"band gap": 0.0}, "volume_above_measured_percent": 5.1, "magnetic_order": "antiferromagnetic"}, {"method": "optB86b-vdW", "program": "VASP 6.6.1", "values": {"band gap": 0.0}, "volume_above_measured_percent": 2.0, "magnetic_order": "none"}, {"method": "optB88-vdW", "program": "VASP 6.6.1", "values": {"band gap": 0.0}, "volume_above_measured_percent": 3.1, "magnetic_order": "none"}, {"method": "PBE+D3", "program": "our DFT code", "values": {"band gap": 0.0}, "volume_above_measured_percent": 2.3, "magnetic_order": "none", "vCPU_hours": 17, "longest_run": "Our DFT code, PBE+D3 relaxation (44 atoms, 72 k-points, spin-polarised, 13 steps): 25 min on 16 vCPUs (AMD EPYC)"}, {"method": "rev-vdW-DF2", "program": "VASP 6.6.1", "values": {"band gap": 0.0}, "volume_above_measured_percent": 2.3, "magnetic_order": "none"}, {"method": "revPBE+D3", "program": "our DFT code", "values": {"band gap": 0.0}, "volume_above_measured_percent": 2.5, "magnetic_order": "none", "vCPU_hours": 3.9, "longest_run": "Our DFT code, revPBE+D3 relaxation (44 atoms, 72 k-points, spin-polarised, 14 steps): 6.8 min on 16 vCPUs (Intel Xeon)"}, {"method": "vdW-DF-cx", "program": "VASP 6.6.1", "values": {"band gap": 0.0}, "volume_above_measured_percent": 1.0, "magnetic_order": "none"}, {"method": "vdW-DF2", "program": "VASP 6.6.1", "values": {"band gap": 0.0}, "volume_above_measured_percent": 9.6, "magnetic_order": "antiferromagnetic"}, {"method": "vdW-DF3-opt2", "program": "VASP 6.6.1", "values": {"band gap": 0.0}, "volume_above_measured_percent": 1.8, "magnetic_order": "none"}], "meta-GGAs": [{"method": "MS2", "program": "VASP 6.6.1", "values": {"band gap": 0.0}, "volume_above_measured_percent": 0.1, "magnetic_order": "antiferromagnetic"}, {"method": "revTPSS", "program": "VASP 6.6.1", "values": {"band gap": 0.0}, "volume_above_measured_percent": 1.8, "magnetic_order": "none"}, {"method": "r²SCAN", "program": "our DFT code", "values": {"band gap": 0.0}, "volume_above_measured_percent": 0.4, "magnetic_order": "antiferromagnetic", "vCPU_hours": 3.3, "longest_run": "Our DFT code, r²SCAN single point with band energies (44 atoms, 256 k-points, bands at 68 k-points, spin-polarised): 3.3 min on 16 vCPUs (AMD EPYC)"}, {"method": "r²SCAN+D3", "program": "our DFT code", "values": {"band gap": 0.0}, "volume_above_measured_percent": -0.4, "magnetic_order": "antiferromagnetic, undecided", "vCPU_hours": 2.1, "longest_run": "Our DFT code, r²SCAN+D3 single point with band energies (44 atoms, 256 k-points, bands at 68 k-points, spin-polarised): 97 s on 16 vCPUs (AMD EPYC)"}, {"method": "r²SCAN+D4", "program": "our DFT code", "values": {"band gap": 0.0}, "volume_above_measured_percent": 0.4, "magnetic_order": "antiferromagnetic, undecided", "vCPU_hours": 3.4, "longest_run": "Our DFT code, r²SCAN+D4 single point with band energies (44 atoms, 256 k-points, bands at 68 k-points, spin-polarised): 3.3 min on 16 vCPUs (AMD EPYC)"}, {"method": "r²SCAN+rVV10", "program": "our DFT code", "values": {"band gap": 0.0}, "volume_above_measured_percent": -0.6, "magnetic_order": "antiferromagnetic, undecided", "vCPU_hours": 2.3, "longest_run": "Our DFT code, r²SCAN+rVV10 single point with band energies (44 atoms, 256 k-points, bands at 68 k-points, spin-polarised): 1.7 min on 16 vCPUs (AMD EPYC)"}, {"method": "r²SCAN+rVV10, corrected for spin–orbit coupling", "program": "our DFT code", "structure_from": "r²SCAN+rVV10", "spin_orbit_shift_from": {"band gap": "r²SCAN+rVV10+SOC in our DFT code"}, "values": {"band gap": 0.0}, "vCPU_hours": 5.3, "longest_run": "Our DFT code, r²SCAN+rVV10+SOC single point with density of states (44 atoms, 32 k-points, 256-point k-mesh for the density of states): 20 min on 16 vCPUs (AMD EPYC)"}, {"method": "r²SCAN, corrected for spin–orbit coupling", "program": "our DFT code", "structure_from": "r²SCAN", "spin_orbit_shift_from": {"band gap": "r²SCAN+SOC in our DFT code"}, "values": {"band gap": 0.0}, "vCPU_hours": 9.6, "longest_run": "Our DFT code, r²SCAN+SOC single point with density of states (44 atoms, 32 k-points, 256-point k-mesh for the density of states): 36 min on 16 vCPUs (AMD EPYC)"}], "hybrid functionals": [{"method": "B3LYP", "program": "our DFT code", "caution": "Some of these results are doubtful; see the notes after them.", "values": {"band gap": 0.97, "least direct gap": 1.01}, "volume_above_measured_percent": 3.7, "magnetic_order": "antiferromagnetic, undecided", "vCPU_hours": 52, "longest_run": "Our DFT code, B3LYP single point (44 atoms, 16 k-points, spin-polarised): 18 min on 32 vCPUs (Intel Xeon)", "notes_on_the_results": {"notes": ["Its least direct gap is in the zone of its magnetic cell, which is larger than the crystal's primitive cell and folds its bands, so an indirect gap can appear direct."]}}]}, "without_a_value": [{"methods": ["SCAN in VASP"], "why": "Our set-up doesn't run it."}, {"methods": ["AM05 in VASP"], "why": "Our set-up doesn't run it."}, {"methods": ["LAK in VASP"], "why": "Our set-up doesn't run it."}, {"methods": ["r²SCAN in VASP"], "why": "It gave no result. The electrons did not reach self-consistency."}, {"methods": ["OFR2 in VASP"], "why": "Our set-up doesn't run it."}], "notes_on_the_results": {"notes_on_several_methods": [{"methods": ["BLYP", "PBE", "PBEsol", "revPBE", "RPBE", "BEEF-vdW", "optB86b-vdW", "optB88-vdW", "PBE+D3", "rev-vdW-DF2", "revPBE+D3", "vdW-DF-cx", "vdW-DF2", "vdW-DF3-opt2", "revTPSS", "B3LYP"], "note": "Its relaxed structure has space group I-4m2."}]}}